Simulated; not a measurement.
{"formula": "Cs2Mg(H2P2O7)2·2H2O", "space_group": "P-1", "property": "electric field gradients and quadrupole couplings", "method": {"name": "r²SCAN", "program": "dft", "known_error": "In our tests on 74 crystals, 83 quadrupole couplings of various elements lay typically 10% from the measured ones, and within 25% four times in five, though small ones can be far off."}, "notes": ["The gradients are for atoms at rest. Vzz is the tensor's principal value of largest size. A coupling is the size of eQVzz/h, for the isotope's tabulated quadrupole moment Q (Stone, IAEA, INDC(NDS)-0833, 2021). A site's number counts its element's sites in the structure's order.", "Our tests had no ²H. Where water or a CH₃, NH₃ or NH₄ group turns, a measured coupling is an average, and can be far smaller.", "The remaining notes are on the crystal's structure and ground state.", "The gap in r²SCAN is typically 20 to 30% too narrow, by our tests."], "caution": "Some of these results are doubtful; see the notes after them.", "structure": {"cell": {"a": 7.057, "b": 7.459, "c": 7.98, "alpha": 83.64, "beta": 68.87, "gamma": 87.53}, "sites": [["Cs", "2i", 0.4099, 0.795, 0.2207], ["Mg", "1a", 0, 0, 0], ["H", "2i", 0.1164, 0.1952, 0.6553], ["H", "2i", 0.1271, 0.3226, 0.7971], ["H", "2i", 0.2224, 0.471, 0.0489], ["H", "2i", 0.3995, 0.2498, 0.4041], ["P", "2i", 0.1277, 0.2457, 0.2612], ["P", "2i", 0.2732, 0.6958, 0.7532], ["O", "2i", 0.0797, 0.2054, 0.784], ["O", "2i", 0.1136, 0.7233, 0.6482], ["O", "2i", 0.1665, 0.1219, 0.1162], ["O", "2i", 0.1977, 0.1819, 0.4144], ["O", "2i", 0.2228, 0.4356, 0.1764], ["O", "2i", 0.2374, 0.5095, 0.854], ["O", "2i", 0.2557, 0.8487, 0.8651], ["O", "2i", 0.473, 0.7031, 0.5839]], "relaxed_in": "r²SCAN", "starting_structure": "a measured one from the Crystallography Open Database"}, "values": {"sites": {"Cs": {"Vzz_1e21_V_per_m2": -4.13, "asymmetry": 0.16, "isotope": "133Cs", "quadrupole_coupling_size_MHz": 0.343, "highest_NQR_line_MHz": 0.073}, "Mg": {"Vzz_1e21_V_per_m2": -0.62, "asymmetry": 0.17, "Vzz_axis": "towards a neighbouring O", "isotope": "25Mg", "quadrupole_coupling_size_MHz": 2.97, "highest_NQR_line_MHz": 0.886}, "H1": {"Vzz_1e21_V_per_m2": 3.57, "asymmetry": 0.13, "isotope": "2H", "quadrupole_coupling_size_MHz": 0.247, "highest_NQR_line_MHz": 0.193}, "H2": {"Vzz_1e21_V_per_m2": 3.45, "asymmetry": 0.14, "isotope": "2H", "quadrupole_coupling_size_MHz": 0.239, "highest_NQR_line_MHz": 0.187}, "H3": {"Vzz_1e21_V_per_m2": 2.07, "asymmetry": 0.16, "isotope": "2H", "quadrupole_coupling_size_MHz": 0.143, "highest_NQR_line_MHz": 0.113}, "H4": {"Vzz_1e21_V_per_m2": 2.17, "asymmetry": 0.14, "isotope": "2H", "quadrupole_coupling_size_MHz": 0.15, "highest_NQR_line_MHz": 0.118}, "P1": {"Vzz_1e21_V_per_m2": 5.3, "asymmetry": 0.97}, "P2": {"Vzz_1e21_V_per_m2": 5.67, "asymmetry": 0.82}, "O1": {"Vzz_1e21_V_per_m2": -14.3, "asymmetry": 0.75, "isotope": "17O", "quadrupole_coupling_size_MHz": 8.84, "highest_NQR_line_MHz": 2.44}, "O2": {"Vzz_1e21_V_per_m2": 12.4, "asymmetry": 0.59, "isotope": "17O", "quadrupole_coupling_size_MHz": 7.7, "highest_NQR_line_MHz": 2.18}, "O3": {"Vzz_1e21_V_per_m2": 8.25, "asymmetry": 0.15, "isotope": "17O", "quadrupole_coupling_size_MHz": 5.1, "highest_NQR_line_MHz": 1.52}, "O4": {"Vzz_1e21_V_per_m2": 8.36, "asymmetry": 0.27, "isotope": "17O", "quadrupole_coupling_size_MHz": 5.18, "highest_NQR_line_MHz": 1.53}, "O5": {"Vzz_1e21_V_per_m2": 11.0, "asymmetry": 0.74, "isotope": "17O", "quadrupole_coupling_size_MHz": 6.82, "highest_NQR_line_MHz": 1.88}, "O6": {"Vzz_1e21_V_per_m2": 8.31, "asymmetry": 0.3, "isotope": "17O", "quadrupole_coupling_size_MHz": 5.14, "highest_NQR_line_MHz": 1.52}, "O7": {"Vzz_1e21_V_per_m2": 8.28, "asymmetry": 0.39, "isotope": "17O", "quadrupole_coupling_size_MHz": 5.12, "highest_NQR_line_MHz": 1.49}, "O8": {"Vzz_1e21_V_per_m2": 11.5, "asymmetry": 0.77, "isotope": "17O", "quadrupole_coupling_size_MHz": 7.15, "highest_NQR_line_MHz": 1.96}}}, "ground_state": {"method": "r²SCAN", "program": "dft", "energy_above_hull_meV_per_atom": 0, "magnetic_order": "none"}, "notes_on_the_results": {"notes": ["Where the asymmetry is near 1, Vzz's sign and axis say little."]}, "run_times": {"this_property": ["r²SCAN single point with electric field gradients (31 atoms, 120 k-points): 18 s on 16 vCPUs (AMD EPYC)."]}}